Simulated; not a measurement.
{"material": "amorphous SiO₂/largely crystalline HfO₂ with an oxide layer of 75% Yb and 25% Ta", "family": "dipole layers between amorphous silica and largely crystalline hafnia", "design": {"dopant": "Yb", "codopant": "Ta", "share": 25}, "added_cations_1e14_per_cm2": {"Ta": 1.81, "Yb": 5.44}, "method": "Learned potentials made this structure. NEP89 quenched the two films, and PET-MAD relaxed them, and then, with every mass set to 25 u, melted the middle of the stack at 5000 K, held it at 3200 K for 4.5 ps, cooled it to 1400 K in 9 ps and then to 100 K, and relaxed it. r²SCAN in VASP at 420 eV (PAW, Γ point, dipole correction) then relaxed it for up to 12 steps, towards 0.12 eV/Å. Atoms tagged 0 stayed where the potentials put them, and those tagged 2 moved as one body. A threshold shift is the vacuum step of a blank, which is the same stack with a layer of HfO₂, less this stack's. The learned potential is poor for open 4f shells, so it melted Lu in place of Yb, and only the DFT relaxation tells the two apart. There Yb is trivalent, with its 4f electrons held in the core, so their levels are left out of the gap. Our DFT code has no PAW file of Eu, Gd or Yb with 4f in the core, so VASP calculated these cells. The undoped ones are our DFT code's.", "check_against_measurements": "This method missed its check: for six elements, differences between mean shifts were 0.32 V off, where 0.25 was allowed and predicting no change gives 0.44. That supports a large change's direction, and not its size. The other quantities are unchecked. No measured shift was compared for Yb.", "limits": "There is no silicon channel, gate metal or fixed charge, and the layer was put at the interface by hand. The potentials have no explicit long-range electrostatics. PET-MAD's energies favour large dipoles more than r²SCAN's do, so it probably exaggerates differences between layers. The slab's free faces can set its gap. The melt's height is fixed by an assumed volume for each oxide, which the added thickness mostly repeats.", "note": "This is one small glass. Its step scatters from glass to glass by 0.6 to 1.2 V, depending on the layer, so only the mean of many is a prediction. A state's shares are of its weight inside VASP's PAW spheres, and another division would give other shares.", "zero_of_the_shifts": "The blank only adds HfO₂ to HfO₂, which should shift nothing, yet its vacuum step lies 0.26 ± 0.05 V from that of the stack with no layer, for an unknown cause. So the zero of these shifts is unsure by about that much, and those from the blank were mostly more negative than the measured ones.", "threshold_shift_of_all_cells_V": {"mean": 0.003, "standard_error": 0.075, "cells": 128, "mean_from_the_stack_with_no_layer": 0.268}, "r2SCAN": {"vacuum_step_hafnia_less_silica_eV": 0.039, "slab_gap_eV": 3.913, "highest_filled_state_shares": {"O": 0.91, "Si": 0.0, "Hf": 0.05, "Yb": 0.03, "Ta": 0.0}, "lowest_empty_state_shares": {"O": 0.54, "Si": 0.42, "Hf": 0.0, "Yb": 0.02, "Ta": 0.02}, "threshold_shift_V": -1.666, "largest_force_left_eV_per_angstrom": 0.242, "dopants": {"Ta": {"effective_coordination_number": 5.61, "oxygen_bond_angstrom": 1.981, "share_of_its_oxygens_on_Si": 0.18, "share_of_its_oxygens_on_Hf": 0.55}, "Yb": {"effective_coordination_number": 5.27, "oxygen_bond_angstrom": 2.177, "share_of_its_oxygens_on_Si": 0.54, "share_of_its_oxygens_on_Hf": 0.46}}, "Si_O_Si_bridges": 41, "oxygens_on_one_Si": 13, "O_O_bonds": 0}, "structure_from_the_learned_potentials": {"cell_angstrom": [10.5, 10.5, 29.0], "elements": "O O O Si O Si Si Si O O O O O O Si O Si Si O O O O O O Si O Si O O Si Si Si O Si O O O Si Si O O O O O O O O Si O O O Si O Si O O O O O O Si O Si O Si O Si O Si O Si O O O O O O O Hf O O O O O O Hf Hf Hf O Hf O Hf O O Hf O O O O O O O O O O Hf O O Hf O O O O Hf O Hf Hf O O O O Hf O Hf O O Hf O O O Hf Hf O O Hf Hf Hf Hf O Hf Hf O O Hf Yb O O O O O O Yb O O O Yb Yb Ta Yb O O O O Yb Ta O", "tags": "1010001111111110011110001100010101011111001110111010111000000010011100001121121121221222111112221212112112221122111122222121122111112122222122211111111111111111111111", "positions_angstrom": [[6.58, 7.645, 11.083], [4.009, 0.845, 5.63], [1.259, 2.234, 11.936], [4.506, 9.771, 5.744], [3.148, 3.468, 6.097], [2.521, 4.906, 6.693], [3.263, 5.094, 9.669], [9.372, 2.95, 9.075], [8.414, 1.483, 16.673], [9.806, 5.697, 10.729], [7.755, 9.829, 11.959], [9.427, 7.256, 13.939], [6.671, 6.414, 14.794], [4.544, 7.768, 13.76], [4.41, 1.06, 12.43], [4.399, 2.02, 7.99], [7.486, 9.611, 5.936], [3.919, 1.956, 9.585], [3.734, 2.145, 13.535], [2.545, 1.122, 9.818], [5.46, 8.156, 16.291], [7.993, 0.663, 5.795], [10.472, 0.589, 6.179], [8.596, 8.468, 5.522], [5.781, 7.704, 14.744], [7.206, 5.427, 10.042], [9.773, 7.464, 6.077], [3.448, 8.718, 5.033], [9.188, 4.302, 8.207], [9.392, 1.094, 15.338], [3.411, 1.947, 6.692], [8.407, 4.819, 11.022], [0.634, 7.739, 5.188], [1.59, 2.3, 10.43], [2.069, 1.305, 7.35], [10.187, 10.491, 16.244], [0.696, 9.437, 13.852], [7.317, 9.037, 10.633], [0.636, 6.58, 10.841], [8.598, 3.276, 10.436], [2.666, 6.396, 5.985], [0.243, 10.16, 8.575], [8.666, 8.822, 9.735], [3.053, 3.434, 9.969], [1.952, 5.736, 10.345], [9.349, 5.873, 6.005], [6.154, 9.765, 9.708], [0.357, 7.857, 13.728], [0.584, 7.947, 10.001], [8.902, 1.745, 8.073], [3.271, 10.477, 12.422], [9.834, 4.478, 6.718], [4.604, 5.737, 10.292], [7.129, 10.277, 13.379], [0.454, 2.732, 9.394], [1.863, 9.152, 6.873], [10.144, 7.732, 7.654], [6.03, 9.548, 5.163], [9.42, 3.087, 5.913], [0.948, 4.583, 6.867], [9.185, 1.55, 6.473], [3.348, 5.159, 8.051], [6.025, 6.524, 10.025], [7.209, 9.273, 7.499], [2.166, 7.961, 5.759], [5.867, 0.709, 13.053], [10.101, 8.702, 8.975], [8.152, 4.776, 12.565], [1.078, 0.036, 7.235], [4.611, 9.432, 7.342], [5.838, 8.989, 8.297], [5.655, 7.423, 8.685], [3.88, 4.747, 12.834], [0.422, 5.929, 18.396], [1.668, 4.289, 23.914], [3.055, 7.633, 19.722], [8.269, 7.777, 20.098], [4.106, 0.78, 23.964], [9.806, 0.672, 18.249], [8.351, 6.262, 18.117], [1.703, 2.542, 21.958], [8.489, 9.404, 18.101], [1.666, 0.789, 23.911], [6.919, 7.783, 23.915], [2.823, 7.693, 17.004], [5.544, 4.283, 22.441], [0.296, 4.285, 22.439], [8.212, 6.032, 23.539], [0.167, 4.934, 16.051], [6.976, 2.478, 19.895], [5.962, 3.751, 14.471], [1.862, 5.91, 19.846], [5.751, 4.278, 20.306], [4.109, 4.282, 23.965], [5.544, 0.781, 22.442], [9.357, 0.785, 23.967], [5.764, 7.787, 20.235], [1.705, 9.533, 21.957], [8.178, 4.069, 19.391], [9.36, 4.284, 23.964], [0.591, 9.523, 18.369], [0.559, 7.776, 20.265], [9.676, 2.536, 22.149], [2.963, 5.273, 15.196], [8.173, 4.165, 16.312], [8.21, 9.532, 23.54], [9.68, 9.537, 22.151], [4.427, 2.532, 22.151], [7.12, 9.529, 19.858], [0.492, 4.333, 20.366], [6.954, 6.034, 21.956], [9.678, 6.034, 22.145], [5.88, 9.456, 18.323], [4.319, 4.122, 18.599], [3.29, 9.992, 18.409], [9.431, 4.46, 17.788], [8.209, 2.534, 23.542], [4.429, 9.531, 22.149], [6.955, 9.528, 21.958], [6.919, 4.286, 23.912], [1.668, 7.782, 23.908], [3.844, 1.096, 17.118], [1.705, 6.03, 21.952], [9.722, 7.734, 18.584], [5.363, 5.99, 18.366], [4.429, 6.031, 22.149], [0.293, 0.787, 22.441], [5.89, 0.75, 20.396], [0.806, 0.789, 20.196], [5.845, 2.712, 18.262], [1.952, 9.384, 19.825], [1.538, 2.698, 19.821], [9.36, 7.782, 23.961], [8.339, 0.939, 19.606], [0.296, 7.783, 22.436], [5.547, 7.781, 22.442], [2.96, 6.031, 23.537], [2.959, 2.533, 23.54], [4.109, 7.781, 23.965], [7.001, 6.069, 19.715], [2.96, 9.53, 23.539], [6.952, 2.532, 21.959], [6.916, 0.782, 23.912], [4.504, 7.927, 18.202], [8.422, 5.454, 14.504], [10.422, 1.949, 14.525], [1.059, 7.088, 12.349], [8.169, 0.538, 14.359], [5.614, 0.78, 16.234], [1.531, 7.285, 14.761], [4.818, 1.716, 10.901], [3.031, 6.525, 13.381], [2.701, 5.245, 17.911], [2.564, 0.555, 15.744], [6.769, 9.028, 14.359], [6.975, 9.741, 16.525], [1.455, 9.205, 16.196], [1.556, 6.103, 16.512], [6.574, 2.75, 16.242], [3.085, 2.302, 18.609], [0.052, 2.61, 18.291], [3.048, 4.277, 20.182], [0.115, 7.588, 16.702], [1.66, 0.914, 13.627], [4.149, 3.811, 14.425], [4.201, 3.136, 16.391]]}, "structure_after_r2SCAN": {"cell_angstrom": [10.5, 10.5, 29.0], "elements": "O O O Si O Si Si Si O O O O O O Si O Si Si O O O O O O Si O Si O O Si Si Si O Si O O O Si Si O O O O O O O O Si O O O Si O Si O O O O O O Si O Si O Si O Si O Si O Si O O O O O O O Hf O O O O O O Hf Hf Hf O Hf O Hf O O Hf O O O O O O O O O O Hf O O Hf O O O O Hf O Hf Hf O O O O Hf O Hf O O Hf O O O Hf Hf O O Hf Hf Hf Hf O Hf Hf O O Hf Yb O O O O O O Yb O O O Yb Yb Ta Yb O O O O Yb Ta O", "tags": "1010001111111110011110001100010101011111001110111010111000000010011100001121121121221222111112221212112112221122111122222121122111112122222122211111111111111111111111", "positions_angstrom": [[6.598, 7.654, 11.074], [4.009, 0.845, 5.63], [1.275, 2.28, 11.919], [4.506, 9.771, 5.744], [3.148, 3.468, 6.097], [2.521, 4.906, 6.693], [3.288, 5.089, 9.672], [9.375, 2.948, 9.074], [8.482, 1.452, 16.591], [9.834, 5.673, 10.647], [7.805, 9.87, 11.893], [9.457, 7.271, 13.899], [6.695, 6.374, 14.676], [4.566, 7.746, 13.66], [4.45, 1.049, 12.372], [4.399, 2.02, 7.99], [7.486, 9.611, 5.936], [3.931, 1.956, 9.578], [3.764, 2.152, 13.433], [2.548, 1.134, 9.806], [5.514, 8.135, 16.175], [7.993, 0.663, 5.795], [10.472, 0.589, 6.179], [8.596, 8.468, 5.522], [5.815, 7.675, 14.632], [7.236, 5.439, 10.014], [9.773, 7.464, 6.077], [3.448, 8.718, 5.033], [9.188, 4.302, 8.207], [9.456, 1.076, 15.262], [3.411, 1.947, 6.692], [8.435, 4.821, 10.988], [0.634, 7.739, 5.188], [1.595, 2.316, 10.412], [2.069, 1.305, 7.35], [10.309, 10.513, 16.152], [0.719, 9.447, 13.76], [7.331, 9.042, 10.61], [0.645, 6.572, 10.8], [8.593, 3.265, 10.428], [2.666, 6.396, 5.985], [0.243, 10.16, 8.575], [8.666, 8.801, 9.702], [3.065, 3.434, 9.957], [1.98, 5.743, 10.331], [9.349, 5.873, 6.005], [6.155, 9.77, 9.698], [0.388, 7.868, 13.682], [0.608, 7.946, 9.971], [8.902, 1.745, 8.073], [3.3, 10.476, 12.336], [9.834, 4.478, 6.718], [4.634, 5.735, 10.263], [7.164, 10.275, 13.32], [0.463, 2.741, 9.37], [1.863, 9.152, 6.873], [10.144, 7.732, 7.654], [6.03, 9.548, 5.163], [9.42, 3.087, 5.913], [0.948, 4.583, 6.867], [9.185, 1.55, 6.473], [3.348, 5.159, 8.051], [6.049, 6.526, 10.021], [7.209, 9.273, 7.499], [2.166, 7.961, 5.759], [5.897, 0.7, 13.007], [10.107, 8.701, 8.972], [8.218, 4.811, 12.532], [1.078, 0.036, 7.235], [4.611, 9.432, 7.342], [5.838, 8.989, 8.297], [5.655, 7.423, 8.685], [3.966, 4.743, 12.696], [0.515, 5.922, 18.248], [1.78, 4.266, 23.727], [3.146, 7.621, 19.56], [8.351, 7.754, 19.931], [4.219, 0.757, 23.777], [9.9, 0.653, 18.149], [8.456, 6.228, 17.975], [1.815, 2.52, 21.77], [8.581, 9.391, 17.965], [1.779, 0.766, 23.724], [7.032, 7.761, 23.728], [2.892, 7.632, 16.906], [5.657, 4.26, 22.254], [0.409, 4.263, 22.252], [8.325, 6.009, 23.352], [0.19, 4.955, 15.891], [7.069, 2.454, 19.727], [6.069, 3.697, 14.319], [1.972, 5.891, 19.683], [5.85, 4.254, 20.137], [4.222, 4.259, 23.778], [5.656, 0.758, 22.255], [9.47, 0.762, 23.78], [5.857, 7.754, 20.065], [1.817, 9.511, 21.77], [8.274, 4.039, 19.248], [9.473, 4.261, 23.777], [0.663, 9.487, 18.244], [0.662, 7.754, 20.101], [9.788, 2.514, 21.962], [3.021, 5.255, 15.046], [8.231, 4.115, 16.237], [8.323, 9.509, 23.353], [9.793, 9.514, 21.964], [4.54, 2.509, 21.964], [7.221, 9.515, 19.696], [0.602, 4.319, 20.183], [7.067, 6.012, 21.768], [9.791, 6.012, 21.958], [5.963, 9.426, 18.188], [4.407, 4.1, 18.461], [3.333, 9.97, 18.198], [9.527, 4.436, 17.669], [8.322, 2.511, 23.354], [4.542, 9.508, 21.962], [7.068, 9.506, 21.771], [7.032, 4.263, 23.724], [1.781, 7.76, 23.721], [3.913, 1.088, 16.972], [1.818, 6.008, 21.765], [9.808, 7.716, 18.441], [5.451, 5.964, 18.218], [4.542, 6.009, 21.961], [0.406, 0.765, 22.254], [5.985, 0.731, 20.219], [0.902, 0.772, 20.011], [5.922, 2.692, 18.11], [2.041, 9.352, 19.663], [1.635, 2.689, 19.652], [9.473, 7.759, 23.774], [8.427, 0.916, 19.465], [0.409, 7.76, 22.249], [5.66, 7.758, 22.254], [3.073, 6.008, 23.35], [3.072, 2.511, 23.353], [4.222, 7.758, 23.778], [7.095, 6.042, 19.551], [3.073, 9.508, 23.352], [7.065, 2.51, 21.772], [7.029, 0.76, 23.724], [4.611, 7.888, 18.076], [8.5, 5.446, 14.486], [10.445, 1.939, 14.402], [1.043, 7.065, 12.303], [8.209, 0.499, 14.319], [5.68, 0.74, 16.114], [1.612, 7.308, 14.661], [4.866, 1.709, 10.852], [3.059, 6.5, 13.241], [2.776, 5.185, 17.763], [2.628, 0.558, 15.606], [6.808, 8.988, 14.24], [7.052, 9.718, 16.404], [1.57, 9.198, 16.155], [1.631, 6.084, 16.382], [6.649, 2.704, 16.107], [3.176, 2.288, 18.451], [0.138, 2.593, 18.147], [3.151, 4.261, 20.026], [0.18, 7.596, 16.57], [1.697, 0.901, 13.566], [4.25, 3.812, 14.3], [4.3, 3.112, 16.234]]}, "run_times": ["melt and quench of 2 cells with the learned potential PET-MAD, 64 runs (166 atoms): 2,061 to 5,567 s each on 4 vCPUs (AMD EPYC, Intel Xeon).", "r²SCAN relaxation in VASP, 128 runs (166 atoms): 935 to 7,889 s each on 16 vCPUs (AMD EPYC, Intel Xeon).", "HSE06 single point in VASP, 4 runs (166 atoms): 1,552 to 1,945 s each on 16 vCPUs (AMD EPYC)."]}